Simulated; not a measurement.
{"formula": "CoPt2", "space_group": "I4_1/amd", "property": "magnetic ground state among collinear orders", "method": {"name": "r²SCAN", "program": "dft", "known_error": "On metals of V to Ni other than oxides and halides in our tests, it told rightly whether a magnet has a net moment or is an antiferromagnet in 82 of 96, made strong magnets' net moments 14% too large on average, and gave moments to 13 of 22 that have no magnetic order. Its competing phases and elements may have used one too. Put on one zero, their energies agreed within 0.13 meV per atom in nine of ten, but about one magnetic run in fifty ended in another state."}, "notes": ["The moments are spins alone, and a site's is that within a sphere whose radius is about 0.4 of its atom's shortest bond.", "A label such as Pt1 counts that element's sites, in the structure's order.", "The values with spin–orbit coupling rest on a further run, with no atom moved and the spins started along c. All the others leave it out.", "Moments that are too large can reverse the polarisation's sign, as they do in iron.", "r²SCAN puts the magnetic metals Cr, Fe and Co too low in energy beside many of their compounds, so one that has been made can seem unstable, most of all where that element is among its competing phases.", "In our tests r²SCAN made most magnetic metals' net moments too large, a few by over half. A weak moment can be several times too large, and even a large one may not be real."], "caution": "Some of these results are doubtful; see the notes after them.", "structure": {"origin_choice": 2, "cell": {"a": 3.849, "c": 22.967}, "sites": [["Co", "8e", 0, 0.25, 0.2897], ["Pt", "8e", 0, 0.25, 0.1233], ["Pt", "8e", 0, 0.25, 0.79]], "relaxed_in": "r²SCAN", "starting_structure": "a calculated one, made by putting other elements into a structure from the Materials Project or the Crystallography Open Database and relaxing it with the learned potential PET-OMat"}, "values": {"magnetic_order": "ferromagnetic", "kind_of_order_is_decided_in_this_method": true, "net_moment_μB_per_formula_unit": 2.81, "magnetisation_T": 0.77, "site_moments_μB": {"Co": 2.28, "Pt1": 0.31, "Pt2": 0.33}, "spin_polarisation_at_fermi_level_percent": -40, "with_spin_orbit": {"sizes_of_spin_moments_μB": {"Co": 2.27, "Pt": 0.35}, "net_spin_moment_μB_per_formula_unit": 2.84}, "without_it_on_the_same_k_points": {"sizes_of_spin_moments_μB": {"Co": 2.29, "Pt": 0.32}, "net_spin_moment_μB_per_formula_unit": 2.82}, "list_of_orders": [{"order": "parallel spins", "energy_meV_per_magnetic_atom": 0}, {"order": "parallel spins with another filling of the orbitals", "energy_meV_per_magnetic_atom": 11.9}, {"order": "spins opposed in 1/4 of the Co–Co pairs at 2.65 Å and all at 3.93 Å", "energy_meV_per_magnetic_atom": 30}, {"order": "spins opposed in none of the Co–Co pairs at 2.65 Å and all at 3.93 Å", "energy_meV_per_magnetic_atom": 31}, {"order": "spins opposed in all of the Co–Co pairs at 2.65 Å and all at 3.93 Å", "energy_meV_per_magnetic_atom": 128}]}, "ground_state": {"method": "r²SCAN", "program": "dft", "energy_above_hull_meV_per_atom": 24}, "notes_on_the_results": {"notes": ["By their coarse meshes of k-points, the list's energies can be several meV off.", "The polarisation is averaged over about 0.1 eV, and is negative since it favours the minority spin.", "The crystal lies 24 meV per atom above another structure of this formula, one from Alexandria in space group I4/mmm.", "This is the lowest state found from 12 collinear starts. The list's distances and energies, per Co, are from rougher runs with fewer k-points, on the structure relaxed from parallel spins. With the two compared states relaxed and with the full k-points, the best other state lies 22 meV per Co higher. The list leaves out further states, from +33 up."]}}